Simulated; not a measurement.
{"formula": "BaZn3Sn4O12", "space_group": "Im-3", "property": "point defect", "of": {"defect": "Al on Zn's site"}, "method": {"name": "DD-RSH-CAM supercell at one k-point, with the atoms held where r²SCAN left them after a search in PBEsol, and corrected for its size", "program": "VASP 6.6.1, with our DFT code for the band gap and the permittivities, and pydefect 0.10.1 for the correction", "known_error": "Seventeen donors' levels were 0.19 eV from measured ones on average, but the six deeper than 0.1 eV were 0.4 off and the worst 1.7."}, "notes": ["Charges from +1 to −1 were calculated, in a supercell of 80 atoms whose images lie 11.0 Å apart. There, at one mean-value k-point, away from Γ, VASP relaxed eight defect structures with PBEsol, and then, with r²SCAN, the best at each charge that the defect held. A relaxation stops, often at its first step in the second functional, once it is predicted to gain under 4 meV more in the first or 8 meV in the second, and that gain is counted. One that runs out of steps may have up to 50 meV left. The size correction (after Kumagai and Oba) uses a static permittivity of 22.", "Only the nearest neighbours are listed, so longer bonds may be left out.", "The remaining notes are on the crystal's structure and ground state.", "The gap of an oxide of Zn, Cd, In or tetravalent Sn in r²SCAN is often half the real one."], "caution": "Some of these results are doubtful; see the notes after them.", "structure": {"cell": {"a": 7.794}, "sites": [["Ba", "2a", 0, 0, 0], ["Zn", "6b", 0, 0.5, 0.5], ["Sn", "8c", 0.25, 0.25, 0.25], ["O", "24g", 0, 0.1814, 0.3104]], "relaxed_in": "r²SCAN", "starting_structure": "a calculated one from the Alexandria database"}, "values": {"host_band_gap_eV": 4.11, "stable_charges": [1, 0], "transition_levels": [{"charges": "+1/0", "above_valence_band_eV": 4.11, "below_conduction_band_eV": 0.0, "kind": "shallow donor"}]}, "ground_state": {"method": "r²SCAN", "program": "our DFT code", "energy_above_hull_meV_per_atom": 79, "magnetic_order": "none"}, "notes_on_the_results": {"notes": ["VASP then ran DD-RSH-CAM on two of the defect's structures and on the perfect cell, with the atoms held. Those are the states that were stable in r²SCAN or might become so, and the hybrid hasn't tested any other charge. The valence-band top is the perfect cell's highest level, moved by r²SCAN's step from its k-point to the true top, and the gap of 4.1 eV is DD-RSH-CAM's by our DFT code. These values leave out spin–orbit coupling, which hardly changes the ground state's gap. DD-RSH-CAM's share of exact exchange falls from 100% at short range to 22% at long range, which is the inverse of the crystal's electronic permittivity, and is half way between at 0.3 Å.", "As the Fermi level rises through the gap, the defect's charge goes from +1 to 0. (+1/0) is shallow: no deeper state of its electron was found, and a hydrogen-like model with a calculated band mass of 0.24 free-electron masses binds it by under 0.01 eV. No negative state was found to be stable in the gap.", "Counting from the valence-band top, the study from r²SCAN's energies, in HSE06's gap of 3.0 eV, has (+1/0) shallow, under 0.01 eV from the conduction-band bottom by a hydrogen-like model.", "At a charge of +1, it has 6 O at 1.95 to 2.26 Å, where Zn had 4 O at 2.04 Å, and lies 0.4 Å off the site.", "In DD-RSH-CAM some of the charge is in a band at a charge of 0, so that state is left out.", "At a charge of −1 the extra electrons spread widely from each of the search's usual starting structures that settled in PBEsol, whose conduction band lies too low. So two distorted starting structures were relaxed again at a k-point where that band lies 0.82 eV higher. None gave a settled structure with those electrons localised in the gap. A DX centre isn't ruled out.", "These further numbers aren't settled. A state at a charge of 0 isn't counted, since some of the charge is in a band. If it is counted, then by DD-RSH-CAM's own states, at +1 and 0, (+1/0) lies 0.41 eV inside the conduction band. The energy of so spread an electron depends on the cell. At its one k-point, the perfect crystal's lowest empty level lies 0.95 eV above the conduction-band bottom, and the electron gains up to 0.41 eV by exchange with itself.", "A shallow level's depth isn't the hybrid's own, since the model takes its mass and permittivity from the study in r²SCAN. In our tests on nine oxides of Zn, Cd or main-group metals, DD-RSH-CAM's gap was always wider than the measured one, by 0.7 eV on average. So this gap may be too wide, and levels may lie nearer one edge or both than is given."]}, "run_times": {"this_property": ["Our DFT code, r²SCAN DFPT permittivity and Born charges with their ground state (20 atoms, 4×4×4 k-mesh, further k-points of its own for the field's response): 25 s on 16 vCPUs (Intel Xeon).", "Our DFT code, RPA@r²SCAN dielectric matrix at one q-point with its ground state (20 atoms, 2 k-points, 987 empty bands, 150 eV screening cutoff): 28 s on 16 vCPUs (Intel Xeon).", "Our DFT code, DD-RSH-CAM single point (20 atoms, 32 k-points): 73 s on 16 vCPUs (Intel Xeon).", "Our DFT code, DD-RSH-CAM's screened stand-in single point with band energies (20 atoms, 32 k-points, bands at 1 k-point): 70 s on 16 vCPUs (Intel Xeon).", "Our DFT code, r²SCAN single point (20 atoms, 32 k-points): 7 s on 4 vCPUs (Intel Xeon).", "Our DFT code, HSE06 single point with band energies (20 atoms, 32 k-points, bands at 1 k-point): 53 s on 16 vCPUs (Intel Xeon).", "Our DFT code, r²SCAN single point with band energies (20 atoms, 5×5×5 k-mesh, bands at 4 k-points): 11 s on 4 vCPUs (Intel Xeon).", "Our DFT code, r²SCAN DFPT Γ-point phonons, permittivity and Born charges with their ground state (20 atoms, 4×4×4 k-mesh, further k-points of its own for the field's response): 71 s on 16 vCPUs (Intel Xeon).", "Our DFT code, r²SCAN DFPT Γ-point phonons with their ground state (20 atoms, 256 k-points): 1.7 min on 16 vCPUs (Intel Xeon).", "pydefect, finite-size charge corrections, 7 runs: 1 to 3 s each on 4 vCPUs, summing to 17 s.", "Its runs, timed or not, include those on the perfect crystal, and the semilocal search for the defect's structures."]}}